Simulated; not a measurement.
{"formula": "NbNi7As2", "space_group": "I4/mmm", "property": "orbital make-up of the electronic states", "method": {"name": "r²SCAN, with Löwdin's projections of the states", "program": "our DFT code", "known_error": "In our tests on 61 crystals, our DFT code and VASP agreed within 0.05 eV on a centre and 1 point on a share nine times in ten, but another choice of orbitals often changes a share by 10 to 60% of itself, and typically moves a centre by 0.1 eV, or by 0.3 for an early metal's d and 0.7 for a metal's p."}, "notes": ["Our DFT code projects the states on free atoms' orbitals, made orthogonal by Löwdin's method, and our own script averages over energy, so counts and shares are approximate.", "A shell's centre is the mean energy of the middle 80% of its filled states, over all its element's atoms, and its marks are the means around their 10% and 90% points. Its count includes its share of the bonds, so a formally empty shell has one too.", "Energies are from the Fermi level, and states are counted down to −12 eV, or −17 for Nb 4d, As 4s and As 4p. A shell may have gaps between its marks, so its centre is a mean and needn't be a level. Weight in a distant band can pull a mark far out, and the centre too.", "Densities of states are of both spins, and are converged to about 5%, except beside narrow peaks and in dips. Those at the Fermi level are averaged over about 0.1 eV, so beside a steep edge they take in its tail.", "The rest of the states lies in shells that aren't named, such as most elements' outer s, or in no orbital, as between the atoms. Most metals' empty p shells aren't projected on, so their neighbours' counts and shares take in part of that weight."], "caution": "The crystal's structure or ground state is in some doubt; see the notes after the results.", "values": {"filled_shells": {"Nb 4d": {"electrons_per_atom": 4.4, "centre_eV": -3.7, "lower_mark_eV": -5.5, "upper_mark_eV": -1.2}, "Ni 3d": {"electrons_per_atom": 8.8, "centre_eV": -2.53, "lower_mark_eV": -4.3, "upper_mark_eV": -1.3}, "As 4s": {"electrons_per_atom": 1.6, "centre_eV": -12.81, "lower_mark_eV": -13.7, "upper_mark_eV": -7.6}, "As 4p": {"electrons_per_atom": 3.9, "centre_eV": -5.29, "lower_mark_eV": -7.1, "upper_mark_eV": -2.0}}, "states_at_the_fermi_level_per_eV_per_atom": 0.46, "mean_states_per_eV_per_atom_in_ranges_from_the_fermi_level": {"−1.5 to 0 eV": 0.68, "−0.3 to 0 eV": 0.37, "0 to 0.3 eV": 0.88, "0 to 1.5 eV": 0.76}, "shares_at_the_fermi_level_percent": {"Ni 3d": 57, "Nb 4d": 18, "As 4p": 13, "As 4s": 1, "the rest": 10}, "states_at_the_fermi_level_per_eV_per_atom_of_its_element": {"Nb 4d": 0.83, "Ni 3d": 0.38, "As 4s": 0.029, "As 4p": 0.31}}, "structure": {"cell": {"a": 3.673, "c": 19.015}, "sites": [["Nb", "2a", 0, 0, 0], ["Ni", "2b", 0, 0, 0.5], ["Ni", "4d", 0, 0.5, 0.25], ["Ni", "8g", 0, 0.5, 0.0945], ["As", "4e", 0, 0, 0.3263]], "relaxed_in": "r²SCAN", "starting_structure": "a calculated one from the Alexandria database"}, "ground_state": {"method": "r²SCAN", "program": "our DFT code", "energy_above_hull_meV_per_atom": 54, "magnetic_order": "ferromagnetic"}, "notes_on_the_results": {"notes": ["Within 1.5 eV of the Fermi level the density of states, per eV and atom and averaged over about 0.1 eV, is highest (1.57) at the lower end of that range. Within 1.5 eV of the Fermi level it is lowest (0.35) at −0.20 eV.", "The remaining notes are on the crystal's structure and ground state.", "DFT often gives a metal weak moments that the real one lacks, so this one's may not be real."]}, "run_times": {"this_property": ["Our DFT code, r²SCAN single point with density of states (10 atoms, 10×10×10 k-mesh, 18×18×18 k-mesh for the density of states, spin-polarised): 76 s on 16 vCPUs (Intel Xeon)."]}}